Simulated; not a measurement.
{"formula": "YPdIn", "space_group": "P-62m", "property": "surface energy and work function", "of": {"face": "(1 0 -1 0)", "termination": "half a plane of YPdIn, with In at 1.73 Å beneath it as cut"}, "method": {"name": "r²SCAN on a slab", "program": "dft", "known_error": "In our r²SCAN tests, work functions were 0.2 eV too low on average and up to 0.7 (37 faces of 16 crystals), and five elements' mean surface energies within 21% of measurement; compounds' are untested."}, "notes": ["The surface stress is rough: in our test on one face of a metal, it went from 0.8 to 1.9 N/m with the mesh and the thickness.", "The cut leaves half of one plane on each side, and a face that ends in a whole plane can have very different values.", "The slab is bare and stoichiometric. A learned potential (PET-OMat) chose its cut and starting positions, from which r²SCAN relaxed it. A reconstruction may have been missed, and no other thickness was tried."], "caution": "The crystal's structure or ground state is in some doubt; see the notes after the results.", "values": {"surface_energy_J_per_m2": 1.32, "work_function_eV": 3.85, "tensile_surface_stress_averaged_over_directions_N_per_m": 0.8, "outer_atoms_move_out_from_slab_middle_A": {"In": 0.1, "Pd": -0.28, "Y": -0.33}}, "structure": {"cell": {"a": 7.7, "c": 3.814}, "sites": [["Y", "3f", 0.4078, 0, 0], ["Pd", "1a", 0, 0, 0], ["Pd", "2d", "1/3", "2/3", 0.5], ["In", "3g", 0.7408, 0, 0.5]], "relaxed_in": "r²SCAN", "starting_structure": "a calculated one from the Materials Project", "slab": {"atoms": 36, "thickness_A": 13.3, "surface_cell": {"a": 3.81, "b": 15.4, "gamma": 90.0}}}, "ground_state": {"method": "r²SCAN", "program": "dft", "energy_above_hull_meV_per_atom": 0, "magnetic_order": "none"}, "notes_on_the_results": {"notes": ["The cut breaks 13.6 Y–In (3.35 Å), 13.6 Y–Pd (3.01 to 3.14 Å) and 10.2 Pd–In (2.76 to 2.89 Å) bonds per nm², for the two new faces together.", "Another cut of this face gives 1.32 J/m², as the mean of its two sides.", "The remaining notes are on the crystal's structure and ground state.", "Learned potentials relaxed some other structures of this formula and put them higher, and DFT didn't calculate them, so one may still be lower."]}, "run_times": {"this_property": ["The learned potential PET-OMat, first guess at the structure, which DFT may not use (9 atoms): 9 s on 4 vCPUs (Intel Xeon).", "The learned potential PET-OMat, screening and relaxations of candidate slabs, 3 runs (at most 112 atoms): from 37 s (1 face) to 2.2 min (10 faces) on 16 vCPUs, summing to 3.9 min.", "r²SCAN relaxation in a fixed cell, 5 runs (cell with vacuum): from 36 s (18 atoms, 50 k-points, 5 steps) to 2.0 min (36 atoms, 30 k-points, 6 steps) on 16 vCPUs (AMD EPYC), summing to 5.4 min.", "r²SCAN single point, 6 runs: from 46 s (18 atoms, 120 k-points, cell with vacuum) to 1.8 min (36 atoms, 60 k-points, cell with vacuum) on 16 vCPUs (AMD EPYC), summing to 6.8 min.", "r²SCAN single point, 3 runs (9 atoms): from 1.7 min (1,200 k-points) to 2.0 min (1,176 k-points) on 4 vCPUs (AMD EPYC), summing to 5.7 min.", "Together these used 4.7 vCPU-hours.", "These runs were for 5 cuts of its faces together."]}}